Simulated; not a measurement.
{"film": "organosilicate glass (SiCOH) with one methyl group to each Si", "gas": "HCl", "bond": "Si–CH₃", "reaction": "Si–CH₃ + HCl → Si–Cl + CH₄", "method": "Plane-wave PAW DFT in VASP 6.6.1, at Γ, in fixed periodic cells with one molecule and no spin. The learned potential PET-MAD, with D3(BJ), proposed paths from each bond's roomiest sides, chose the bonds that DFT repeats, and chose the optimiser's steps. r²SCAN+rVV10 converged every minimum and saddle on its own forces at 400 eV, and relaxed down both sides of each saddle. Vibrations, and the energies that an outcome or a doubt quotes, are also at those settings. The other energies are single points at those structures, at 600 eV and with harder PAW datasets for most non-metals, in r²SCAN+rVV10, r²SCAN, rev-vdW-DF2 and PBE0-D3(BJ), of which the last three may prefer other structures. The top and the products were also tried as a triplet and with opposed spins, in r²SCAN+rVV10.", "cells": "The film is modelled by 5 periodic cells, with no surface, which were chosen from 12 for a low energy and a wide gap. Each was built from chosen groups, with no dangling bond, by Wooten, Winer and Weaire's bond switching on our own rough springs, at a chosen 1.3 g/cm³, so its chemistry is assumed, and a deposited film has more defects. The learned potential PET-MAD-S 1.6 then relaxed each, with or without a brief anneal, and kept whichever of 70 or more local disturbances lowered it, and r²SCAN+rVV10 relaxed it to zero stress. This record uses 3 of them, with their atoms relaxed again in VASP.", "atoms_in_a_cell": {"Si": 22, "C": 22, "O": 33, "H": 66}, "check_against_measurements": "These reactions missed our check against the literature, which is thin, and covers only H₂O and H₂ at Si–O, Ge–O, Si–Si and Si–N. With zero-point energies, r²SCAN+rVV10's lowest energies of reaction were 0.5 to 1.6 eV under four measured enthalpies, in silica, a sodium silicate and amorphous silicon, with one sign right. That mean error of 1.1 eV, or 530% of their size, misses both our first mark of 35% and the looser 0.3 eV that replaced it. Looking afterwards, we found each measured value between our lowest and typical ones, so these quickly made cells' most strained bonds are probably weaker than those that such measurements see. Only two of three measured orders were right, as H₂ came out harder to free from silicon than from its nitride. Two barriers met their mark of 25% on average, which says little: H₂'s release from silicon was 36% too high, and SiO₂'s typical barrier for H₂O matched a value that a model only extrapolates from the growth of cracks.", "known_errors": "In 14 such reactions of small molecules, all four functionals put the top too low against CCSD(T), by 0.16 to 0.23 eV on average (12 to 18%). So their agreement doesn't bound the error, and a rate may be 10³ to 10⁴ times too high at 25 °C, though tunnelling would raise the true one. Their energies of reaction were 0.03 to 0.05 eV off (4 to 8%). At 26 bonds in films, none of them a sulphide or selenide, our second DFT code agreed in r²SCAN+rVV10 to about 0.01 eV (1 to 2%). So did a 2×2×2 mesh, but for In₂O₃ and silicon's Si–Si, where it was 0.05 to 0.08 eV higher (3 to 13%). The search can miss the molecule's lowest pose near a bond, which leaves a barrier too low. The rest is by the learned potential. In a cell twice as wide, tops moved by 0.05 eV on average (3%) and products by 0.08 eV (13%), mostly down. The choice of random bonds leaves a typical value unsure by about 0.2 eV (11% of a top, and 27% of an energy of reaction), and a lowest value depends on these cells' few most strained bonds. In eight cases of silicon's compounds with no metal, a search with twice the effort moved no lowest or median top or energy of reaction by over 0.07 eV (7% of their mean size).", "definitions": "The molecule H–Y splits across one of the film's bonds M–X, to give M–Y and X–H. Here M is Si, X is C, and Y is the molecule's Cl. Energies over the free gas include the strain of making room in a cell of fixed volume, which a surface would spare, and which can outweigh the bonds' own energies in a dense film or for a large molecule. The molecule reacts alone, inside the film. A second molecule, a surface, a charge or a radical can lower the barrier greatly. Other reactions, as where H goes to an atom that isn't bonded to M, weren't searched, and may be easier or end lower. These products too may lie lower once they have moved further apart. The top is the path's highest saddle, and the barrier counts from the lowest minimum found before it, which is usually the intact molecule near the bond or bound to M. Its way through the film to that minimum isn't included, and may be the slower step. The potential also proposed other forms of the molecule and of the products near the path's two ends, and the ways between those and the path weren't followed. The energy of reaction is that of the products' lowest form found, with the molecule that leaves taken to the gas. Where the film relaxed lower once the gas was taken away, energies count from that. Rates are for one bond, by harmonic transition-state theory, with no tunnelling or back reaction. Only the molecule, M, X and X's own H vibrate, none more softly than 60 cm⁻¹. A prefactor goes with the barrier as given, and so holds the zero-point term. The rate at 1 bar is the rate once there times the chance that a molecule is there, in equilibrium with an ideal gas, and free energies have each gas at 1 bar. The film needn't last at these temperatures.", "search": "The cells have 66 such bonds. The potential searched 24 at random, and 24 more whose tops or products were their cell's lowest in a quicker look at the rest. At the random ones it found a saddle at 24. Those counts aren't DFT's.", "summary_eV": {"the lowest top over the free gas": {"r²SCAN+rVV10": 1.15, "r²SCAN": 1.4, "rev-vdW-DF2": 1.15, "PBE0-D3(BJ)": 1.25}, "the barrier at the bond with the lowest top": {"r²SCAN+rVV10": 1.5, "r²SCAN": 1.52, "rev-vdW-DF2": 1.48, "PBE0-D3(BJ)": 1.59}, "the lowest energy of reaction": {"r²SCAN+rVV10": -1.25, "r²SCAN": -1.25, "rev-vdW-DF2": -1.18, "PBE0-D3(BJ)": -1.19}, "a typical top over the free gas": {"r²SCAN+rVV10": 1.6, "r²SCAN": 1.85, "rev-vdW-DF2": 1.62, "PBE0-D3(BJ)": 1.72, "note": "It's over 3 bonds."}, "a typical barrier": {"r²SCAN+rVV10": 2.08, "r²SCAN": 2.1, "rev-vdW-DF2": 2.09, "PBE0-D3(BJ)": 2.18, "note": "It's over 3 bonds."}, "a typical energy of reaction": {"r²SCAN+rVV10": -1.11, "r²SCAN": -1.12, "rev-vdW-DF2": -1.04, "PBE0-D3(BJ)": -1.05, "note": "It's over 3 bonds."}}, "methods_agree_on": {"the sign of the lowest energy of reaction": true, "the sign of a typical energy of reaction": true, "the order of the bonds' tops": true, "the order of their energies of reaction": true}, "bonds": [{"cell": 1, "atoms_M_and_X": [3, 44], "chosen_for": "being typical", "outcome": "The path has one saddle. The barrier counts from another minimum of the molecule's, which lies 0.22 eV under the path's start.", "over_the_free_gas_and_the_bare_film_eV": {"before the top": {"r²SCAN+rVV10": -0.44, "r²SCAN": -0.2, "rev-vdW-DF2": -0.41, "PBE0-D3(BJ)": -0.41}, "top": {"r²SCAN+rVV10": 1.61, "r²SCAN": 1.88, "rev-vdW-DF2": 1.66, "PBE0-D3(BJ)": 1.75}, "products": {"r²SCAN+rVV10": -1.13, "r²SCAN": -1.14, "rev-vdW-DF2": -1.06, "PBE0-D3(BJ)": -1.08}}, "barrier_eV": {"r²SCAN+rVV10": 2.05, "r²SCAN": 2.08, "rev-vdW-DF2": 2.06, "PBE0-D3(BJ)": 2.16}, "r²SCAN+rVV10": {"zero-point_energies_to_add_eV": {"before the top": 0.05, "top": 0.08, "products": 0.07}, "top's_imaginary_wavenumber_with_the_rest_of_the_film_held_per_cm": 159, "bare_film": {"M's_neighbours_Å": "O 1.62, O 1.62, O 1.62, C 1.84", "X's_neighbours_Å": "H 1.09, H 1.10, H 1.10, Si 1.84", "angles_at_X_from_M_degrees": [110, 111, 112], "distances_Å": {"M–X": 1.84}, "Bader_charges": {"M": 3.17, "X": -0.76}, "gap_at_Γ_eV": {"r²SCAN+rVV10": 5.91, "PBE0-D3(BJ)": 7.65}}, "before the top": {"distances_Å": {"M–X": 1.84, "M–Y": 4.02, "Y–H": 1.29, "X–H": 3.9}, "Bader_charges": {"M": 3.16, "X": -0.73, "Y": -0.36, "H": 0.35}, "Y's_neighbours_Å": "H 1.29", "gap_at_Γ_eV": {"r²SCAN+rVV10": 5.95, "PBE0-D3(BJ)": 7.71}}, "top": {"distances_Å": {"M–X": 2.27, "M–Y": 2.79, "Y–H": 2.01, "X–H": 1.18}, "Bader_charges": {"M": 3.18, "X": -0.37, "Y": -0.73, "H": 0.03}, "gap_at_Γ_eV": {"r²SCAN+rVV10": 4.59, "PBE0-D3(BJ)": 6.28}}, "products": {"distances_Å": {"M–Y": 2.05}, "Bader_charges": {"M": 3.21, "Y": -0.77}, "Y's_neighbours_Å": "Si 2.05", "gap_at_Γ_eV": {"r²SCAN+rVV10": 5.89, "PBE0-D3(BJ)": 7.63}}, "atoms_about_M_at_the_top_Å": "Si(M) 0.00 0.00 0.00; O -0.19 -1.55 0.17; O -0.64 1.12 0.91; O 1.58 0.32 -0.01; H(H) -0.90 0.28 -1.55; C(X) 0.04 0.22 -2.26; H 0.53 -0.75 -2.29; H 0.73 1.06 -2.27; Cl(Y) -2.69 -0.11 -0.73; H -0.05 2.86 -0.74; H -0.65 0.29 -3.12; H -0.86 2.95 -2.32; H -2.76 2.70 -0.75; H -3.03 -2.73 -0.98; H -3.02 -1.41 -3.15; H 1.75 0.24 -4.31; H -4.46 2.29 -0.74; H -4.75 -1.80 0.36", "rates": {"25 °C": {"log10_prefactor_per_s": 11.5, "log10_rate_once_there_per_s": -23.1, "log10_rate_at_1_bar_per_s": -23.4, "its_range_over_the_methods": [-27.5, -23.4], "free_energy_of_reaction_eV": -1.05}, "400 °C": {"log10_prefactor_per_s": 11.8, "log10_rate_once_there_per_s": -3.6, "log10_rate_at_1_bar_per_s": -7.1, "its_range_over_the_methods": [-9.1, -7.1], "free_energy_of_reaction_eV": -1.03}, "900 °C": {"log10_prefactor_per_s": 11.8, "log10_rate_once_there_per_s": 3.0, "log10_rate_at_1_bar_per_s": -1.6, "its_range_over_the_methods": [-2.7, -1.6], "free_energy_of_reaction_eV": -0.96}}}}, {"cell": 2, "atoms_M_and_X": [5, 31], "chosen_for": "low products", "outcome": "The path has one saddle.", "over_the_free_gas_and_the_bare_film_eV": {"before the top": {"r²SCAN+rVV10": 0.01, "r²SCAN": 0.27, "rev-vdW-DF2": 0.15, "PBE0-D3(BJ)": 0.08}, "top": {"r²SCAN+rVV10": 1.39, "r²SCAN": 1.65, "rev-vdW-DF2": 1.42, "PBE0-D3(BJ)": 1.51}, "products": {"r²SCAN+rVV10": -1.25, "r²SCAN": -1.25, "rev-vdW-DF2": -1.18, "PBE0-D3(BJ)": -1.19}}, "barrier_eV": {"r²SCAN+rVV10": 1.38, "r²SCAN": 1.38, "rev-vdW-DF2": 1.27, "PBE0-D3(BJ)": 1.43}, "r²SCAN+rVV10": {"zero-point_energies_to_add_eV": {"before the top": 0.06, "top": 0.06, "products": 0.08}, "top's_imaginary_wavenumber_with_the_rest_of_the_film_held_per_cm": 253, "bare_film": {"M's_neighbours_Å": "O 1.64, O 1.64, C 1.85, C 1.85", "X's_neighbours_Å": "H 1.09, H 1.10, H 1.10, Si 1.85", "angles_at_X_from_M_degrees": [110, 111, 112], "distances_Å": {"M–X": 1.85}, "Bader_charges": {"M": 3.05, "X": -0.74}, "gap_at_Γ_eV": {"r²SCAN+rVV10": 5.89, "PBE0-D3(BJ)": 7.66}}, "before the top": {"distances_Å": {"M–X": 1.86, "M–Y": 3.94, "Y–H": 1.28, "X–H": 2.82}, "Bader_charges": {"M": 3.05, "X": -0.72, "Y": -0.3, "H": 0.3}, "Y's_neighbours_Å": "H 1.28", "gap_at_Γ_eV": {"r²SCAN+rVV10": 5.89, "PBE0-D3(BJ)": 7.66}}, "top": {"distances_Å": {"M–X": 2.24, "M–Y": 2.93, "Y–H": 1.87, "X–H": 1.21}, "Bader_charges": {"M": 3.0, "X": -0.44, "Y": -0.71, "H": 0.15}, "gap_at_Γ_eV": {"r²SCAN+rVV10": 4.73, "PBE0-D3(BJ)": 6.4}}, "products": {"distances_Å": {"M–Y": 2.06}, "Bader_charges": {"M": 3.08, "Y": -0.78}, "Y's_neighbours_Å": "Si 2.06", "gap_at_Γ_eV": {"r²SCAN+rVV10": 5.89, "PBE0-D3(BJ)": 7.65}}, "atoms_about_M_at_the_top_Å": "Si(M) 0.00 0.00 0.00; O -0.27 1.53 -0.38; O -0.06 -0.94 -1.31; C -1.07 -0.78 1.26; H(H) 1.66 0.10 0.84; C(X) 2.22 -0.13 -0.21; H 2.04 0.43 -1.13; H -1.94 -1.21 0.75; H -0.53 -1.57 1.78; H -1.39 -0.06 2.01; H 2.36 -1.19 -0.40; Cl(Y) 1.23 0.60 2.59; H 3.12 0.29 0.26; H 0.58 3.25 1.80; H 3.69 0.61 3.98", "rates": {"25 °C": {"log10_prefactor_per_s": 12.4, "log10_rate_once_there_per_s": -10.9, "log10_rate_at_1_bar_per_s": -19.0, "its_range_over_the_methods": [-23.3, -19.0], "free_energy_of_reaction_eV": -1.15}, "400 °C": {"log10_prefactor_per_s": 12.3, "log10_rate_once_there_per_s": 2.0, "log10_rate_at_1_bar_per_s": -5.4, "its_range_over_the_methods": [-7.3, -5.4], "free_energy_of_reaction_eV": -1.1}, "900 °C": {"log10_prefactor_per_s": 12.3, "log10_rate_once_there_per_s": 6.3, "log10_rate_at_1_bar_per_s": -0.7, "its_range_over_the_methods": [-1.8, -0.7], "free_energy_of_reaction_eV": -1.02}}}}, {"cell": 2, "atoms_M_and_X": [8, 32], "chosen_for": "a low top", "outcome": "The path has one saddle.", "over_the_free_gas_and_the_bare_film_eV": {"before the top": {"r²SCAN+rVV10": -0.35, "r²SCAN": -0.12, "rev-vdW-DF2": -0.33, "PBE0-D3(BJ)": -0.35}, "top": {"r²SCAN+rVV10": 1.15, "r²SCAN": 1.4, "rev-vdW-DF2": 1.15, "PBE0-D3(BJ)": 1.25}, "products": {"r²SCAN+rVV10": -1.16, "r²SCAN": -1.17, "rev-vdW-DF2": -1.09, "PBE0-D3(BJ)": -1.11}}, "barrier_eV": {"r²SCAN+rVV10": 1.5, "r²SCAN": 1.52, "rev-vdW-DF2": 1.48, "PBE0-D3(BJ)": 1.59}, "r²SCAN+rVV10": {"zero-point_energies_to_add_eV": {"before the top": 0.07, "top": 0.07, "products": 0.08}, "top's_imaginary_wavenumber_with_the_rest_of_the_film_held_per_cm": 171, "bare_film": {"M's_neighbours_Å": "O 1.64, O 1.64, C 1.85, C 1.85", "X's_neighbours_Å": "H 1.10, H 1.10, H 1.10, Si 1.85", "angles_at_X_from_M_degrees": [111, 111, 113], "distances_Å": {"M–X": 1.85}, "Bader_charges": {"M": 3.04, "X": -0.73}, "gap_at_Γ_eV": {"r²SCAN+rVV10": 5.89, "PBE0-D3(BJ)": 7.66}}, "before the top": {"distances_Å": {"M–X": 1.85, "M–Y": 4.21, "Y–H": 1.3, "X–H": 3.06}, "Bader_charges": {"M": 3.04, "X": -0.72, "Y": -0.39, "H": 0.38}, "Y's_neighbours_Å": "H 1.30", "gap_at_Γ_eV": {"r²SCAN+rVV10": 5.94, "PBE0-D3(BJ)": 7.73}}, "top": {"distances_Å": {"M–X": 2.24, "M–Y": 2.74, "Y–H": 1.93, "X–H": 1.18}, "Bader_charges": {"M": 2.99, "X": -0.39, "Y": -0.72, "H": 0.1}, "gap_at_Γ_eV": {"r²SCAN+rVV10": 4.97, "PBE0-D3(BJ)": 6.67}}, "products": {"distances_Å": {"M–Y": 2.05}, "Bader_charges": {"M": 3.07, "Y": -0.77}, "Y's_neighbours_Å": "Si 2.05", "gap_at_Γ_eV": {"r²SCAN+rVV10": 5.94, "PBE0-D3(BJ)": 7.72}}, "atoms_about_M_at_the_top_Å": "Si(M) 0.00 0.00 0.00; O 0.51 -1.29 0.81; O -0.56 -0.61 -1.40; H(H) 1.57 0.93 0.00; C -1.32 1.15 0.57; C(X) 1.75 0.80 -1.16; H -2.26 0.89 0.06; H -1.43 1.07 1.66; H -1.06 2.18 0.34; H 1.91 -0.20 -1.57; H 1.14 1.43 -1.80; Cl(Y) 1.41 1.43 1.86; H 2.72 1.29 -1.03; H 2.81 -1.52 0.47; H 3.88 -0.20 0.91; H 0.54 0.92 -3.88; H 4.06 1.54 2.90", "rates": {"25 °C": {"log10_prefactor_per_s": 12.3, "log10_rate_once_there_per_s": -13.0, "log10_rate_at_1_bar_per_s": -15.1, "its_range_over_the_methods": [-19.3, -15.0], "free_energy_of_reaction_eV": -1.06}, "400 °C": {"log10_prefactor_per_s": 12.4, "log10_rate_once_there_per_s": 1.2, "log10_rate_at_1_bar_per_s": -3.6, "its_range_over_the_methods": [-5.5, -3.6], "free_energy_of_reaction_eV": -1.03}, "900 °C": {"log10_prefactor_per_s": 12.4, "log10_rate_once_there_per_s": 6.0, "log10_rate_at_1_bar_per_s": 0.4, "its_range_over_the_methods": [-0.7, 0.4], "free_energy_of_reaction_eV": -0.95}}}}, {"cell": 3, "atoms_M_and_X": [4, 39], "chosen_for": "being typical", "outcome": "The path has one saddle.", "over_the_free_gas_and_the_bare_film_eV": {"before the top": {"r²SCAN+rVV10": -0.49, "r²SCAN": -0.28, "rev-vdW-DF2": -0.5, "PBE0-D3(BJ)": -0.49}, "top": {"r²SCAN+rVV10": 1.6, "r²SCAN": 1.83, "rev-vdW-DF2": 1.58, "PBE0-D3(BJ)": 1.69}, "products": {"r²SCAN+rVV10": -1.1, "r²SCAN": -1.11, "rev-vdW-DF2": -1.03, "PBE0-D3(BJ)": -1.05}}, "barrier_eV": {"r²SCAN+rVV10": 2.09, "r²SCAN": 2.11, "rev-vdW-DF2": 2.08, "PBE0-D3(BJ)": 2.17}, "r²SCAN+rVV10": {"zero-point_energies_to_add_eV": {"before the top": 0.05, "top": 0.06, "products": 0.08}, "top's_imaginary_wavenumber_with_the_rest_of_the_film_held_per_cm": 239, "bare_film": {"M's_neighbours_Å": "O 1.61, O 1.64, O 1.64, C 1.84", "X's_neighbours_Å": "H 1.09, H 1.10, H 1.10, Si 1.84", "angles_at_X_from_M_degrees": [111, 111, 111], "distances_Å": {"M–X": 1.84}, "Bader_charges": {"M": 3.15, "X": -0.72}, "gap_at_Γ_eV": {"r²SCAN+rVV10": 5.89, "PBE0-D3(BJ)": 7.6}}, "before the top": {"distances_Å": {"M–X": 1.84, "M–Y": 4.18, "Y–H": 1.31, "X–H": 3.42}, "Bader_charges": {"M": 3.15, "X": -0.73, "Y": -0.42, "H": 0.39}, "Y's_neighbours_Å": "H 1.31", "gap_at_Γ_eV": {"r²SCAN+rVV10": 5.97, "PBE0-D3(BJ)": 7.74}}, "top": {"distances_Å": {"M–X": 2.23, "M–Y": 2.78, "Y–H": 1.89, "X–H": 1.2}, "Bader_charges": {"M": 3.15, "X": -0.38, "Y": -0.7, "H": 0.08}, "gap_at_Γ_eV": {"r²SCAN+rVV10": 4.77, "PBE0-D3(BJ)": 6.45}}, "products": {"distances_Å": {"M–Y": 2.05}, "Bader_charges": {"M": 3.19, "Y": -0.77}, "Y's_neighbours_Å": "Si 2.05", "gap_at_Γ_eV": {"r²SCAN+rVV10": 6.01, "PBE0-D3(BJ)": 7.73}}, "atoms_about_M_at_the_top_Å": "Si(M) 0.00 0.00 0.00; O -0.76 -1.14 0.80; O 1.43 -0.31 -0.67; O -0.92 0.47 -1.27; H(H) 0.23 1.26 1.28; C(X) -0.78 1.84 1.00; H -1.73 1.31 0.94; H -0.65 2.58 0.21; Cl(Y) 1.76 0.52 2.09; Si 2.23 0.58 -1.80; Si -0.51 1.18 -2.69; H -0.71 2.31 1.99; H 1.05 -1.72 2.80; H 2.12 2.68 -0.55; H 1.53 3.08 2.89; H 4.16 2.10 2.81", "rates": {"25 °C": {"log10_prefactor_per_s": 12.0, "log10_rate_once_there_per_s": -23.3, "log10_rate_at_1_bar_per_s": -23.4, "its_range_over_the_methods": [-26.5, -23.2], "free_energy_of_reaction_eV": -1.01}, "400 °C": {"log10_prefactor_per_s": 12.0, "log10_rate_once_there_per_s": -3.6, "log10_rate_at_1_bar_per_s": -6.9, "its_range_over_the_methods": [-8.6, -6.7], "free_energy_of_reaction_eV": -0.98}, "900 °C": {"log10_prefactor_per_s": 12.0, "log10_rate_once_there_per_s": 3.1, "log10_rate_at_1_bar_per_s": -1.5, "its_range_over_the_methods": [-2.5, -1.4], "free_energy_of_reaction_eV": -0.9}}}}, {"cell": 3, "atoms_M_and_X": [6, 26], "chosen_for": "being typical", "outcome": "The path has one saddle. The barrier counts from another minimum of the molecule's, which lies 0.21 eV under the path's start.", "over_the_free_gas_and_the_bare_film_eV": {"before the top": {"r²SCAN+rVV10": -0.49, "r²SCAN": -0.28, "rev-vdW-DF2": -0.49, "PBE0-D3(BJ)": -0.48}, "top": {"r²SCAN+rVV10": 1.6, "r²SCAN": 1.84, "rev-vdW-DF2": 1.63, "PBE0-D3(BJ)": 1.71}, "products": {"r²SCAN+rVV10": -1.09, "r²SCAN": -1.1, "rev-vdW-DF2": -1.02, "PBE0-D3(BJ)": -1.04}}, "barrier_eV": {"r²SCAN+rVV10": 2.09, "r²SCAN": 2.12, "rev-vdW-DF2": 2.12, "PBE0-D3(BJ)": 2.2}, "r²SCAN+rVV10": {"zero-point_energies_to_add_eV": {"before the top": 0.05, "top": 0.06, "products": 0.08}, "top's_imaginary_wavenumber_with_the_rest_of_the_film_held_per_cm": 218, "bare_film": {"M's_neighbours_Å": "O 1.62, O 1.62, O 1.63, C 1.84", "X's_neighbours_Å": "H 1.09, H 1.09, H 1.10, Si 1.84", "angles_at_X_from_M_degrees": [109, 112, 112], "distances_Å": {"M–X": 1.84}, "Bader_charges": {"M": 3.15, "X": -0.77}, "gap_at_Γ_eV": {"r²SCAN+rVV10": 5.89, "PBE0-D3(BJ)": 7.6}}, "before the top": {"distances_Å": {"M–X": 1.84, "M–Y": 5.96, "Y–H": 1.31, "X–H": 5.32}, "Bader_charges": {"M": 3.15, "X": -0.78, "Y": -0.42, "H": 0.39}, "Y's_neighbours_Å": "H 1.31", "gap_at_Γ_eV": {"r²SCAN+rVV10": 5.98, "PBE0-D3(BJ)": 7.74}}, "top": {"distances_Å": {"M–X": 2.25, "M–Y": 2.72, "Y–H": 1.89, "X–H": 1.19}, "Bader_charges": {"M": 3.16, "X": -0.4, "Y": -0.7, "H": 0.05}, "gap_at_Γ_eV": {"r²SCAN+rVV10": 4.96, "PBE0-D3(BJ)": 6.64}}, "products": {"distances_Å": {"M–Y": 2.04}, "Bader_charges": {"M": 3.2, "Y": -0.77}, "Y's_neighbours_Å": "Si 2.04", "gap_at_Γ_eV": {"r²SCAN+rVV10": 5.95, "PBE0-D3(BJ)": 7.66}}, "atoms_about_M_at_the_top_Å": "Si(M) 0.00 0.00 0.00; O 1.40 0.07 0.76; O -0.07 -0.07 -1.60; O -0.73 1.38 0.40; H(H) -0.78 -1.52 0.56; C(X) -1.63 -0.99 1.20; H -1.31 -0.39 2.06; H -2.46 -0.55 0.66; Cl(Y) 0.54 -2.66 -0.17; Si 0.78 0.77 -2.75; H -1.90 -2.00 1.55; H 1.31 -2.73 -2.77; H -2.63 -3.26 -0.72; H 2.67 -2.85 1.80; H -3.81 -0.65 3.16", "rates": {"25 °C": {"log10_prefactor_per_s": 12.1, "log10_rate_once_there_per_s": -23.2, "log10_rate_at_1_bar_per_s": -23.3, "its_range_over_the_methods": [-26.5, -23.3], "free_energy_of_reaction_eV": -1.0}, "400 °C": {"log10_prefactor_per_s": 12.2, "log10_rate_once_there_per_s": -3.4, "log10_rate_at_1_bar_per_s": -6.8, "its_range_over_the_methods": [-8.6, -6.8], "free_energy_of_reaction_eV": -0.96}, "900 °C": {"log10_prefactor_per_s": 12.3, "log10_rate_once_there_per_s": 3.3, "log10_rate_at_1_bar_per_s": -1.4, "its_range_over_the_methods": [-2.4, -1.4], "free_energy_of_reaction_eV": -0.89}}}}, {"cell": 3, "atoms_M_and_X": [22, 29], "chosen_for": "a low top", "outcome": "The path has one saddle.", "over_the_free_gas_and_the_bare_film_eV": {"before the top": {"r²SCAN+rVV10": -0.49, "r²SCAN": -0.28, "rev-vdW-DF2": -0.5, "PBE0-D3(BJ)": -0.49}, "top": {"r²SCAN+rVV10": 1.19, "r²SCAN": 1.43, "rev-vdW-DF2": 1.17, "PBE0-D3(BJ)": 1.29}, "products": {"r²SCAN+rVV10": -1.04, "r²SCAN": -1.05, "rev-vdW-DF2": -0.97, "PBE0-D3(BJ)": -0.97}}, "barrier_eV": {"r²SCAN+rVV10": 1.68, "r²SCAN": 1.71, "rev-vdW-DF2": 1.67, "PBE0-D3(BJ)": 1.78}, "r²SCAN+rVV10": {"zero-point_energies_to_add_eV": {"before the top": 0.05, "top": 0.07, "products": 0.07}, "top's_imaginary_wavenumber_with_the_rest_of_the_film_held_per_cm": 155, "bare_film": {"M's_neighbours_Å": "O 1.62, O 1.64, O 1.65, C 1.84", "X's_neighbours_Å": "H 1.09, H 1.10, H 1.10, Si 1.84", "angles_at_X_from_M_degrees": [111, 111, 112], "distances_Å": {"M–X": 1.84}, "Bader_charges": {"M": 3.14, "X": -0.73}, "gap_at_Γ_eV": {"r²SCAN+rVV10": 5.89, "PBE0-D3(BJ)": 7.6}}, "before the top": {"distances_Å": {"M–X": 1.83, "M–Y": 3.79, "Y–H": 1.31, "X–H": 3.26}, "Bader_charges": {"M": 3.14, "X": -0.77, "Y": -0.42, "H": 0.39}, "Y's_neighbours_Å": "H 1.31", "gap_at_Γ_eV": {"r²SCAN+rVV10": 5.98, "PBE0-D3(BJ)": 7.74}}, "top": {"distances_Å": {"M–X": 2.23, "M–Y": 2.71, "Y–H": 1.95, "X–H": 1.18}, "Bader_charges": {"M": 3.15, "X": -0.43, "Y": -0.72, "H": 0.06}, "gap_at_Γ_eV": {"r²SCAN+rVV10": 5.06, "PBE0-D3(BJ)": 6.76}}, "products": {"distances_Å": {"M–Y": 2.04}, "Bader_charges": {"M": 3.18, "Y": -0.77}, "Y's_neighbours_Å": "Si 2.04", "gap_at_Γ_eV": {"r²SCAN+rVV10": 5.94, "PBE0-D3(BJ)": 7.66}}, "atoms_about_M_at_the_top_Å": "Si(M) 0.00 0.00 0.00; O 1.18 -0.78 -0.72; O -1.05 -0.65 1.04; O -0.97 0.52 -1.22; H(H) 0.83 1.25 0.98; C(X) 0.56 2.14 0.26; H 0.93 2.14 -0.76; H -0.45 2.55 0.35; Cl(Y) 1.56 -0.08 2.21; Si -2.57 -0.18 1.47; Si -2.54 0.97 -1.26; H 1.24 2.76 0.86; H 3.64 -1.68 1.10; H 2.23 1.98 4.06", "rates": {"25 °C": {"log10_prefactor_per_s": 11.9, "log10_rate_once_there_per_s": -16.5, "log10_rate_at_1_bar_per_s": -16.6, "its_range_over_the_methods": [-19.7, -16.3], "free_energy_of_reaction_eV": -0.95}, "400 °C": {"log10_prefactor_per_s": 12.1, "log10_rate_once_there_per_s": -0.5, "log10_rate_at_1_bar_per_s": -3.9, "its_range_over_the_methods": [-5.6, -3.7], "free_energy_of_reaction_eV": -0.92}, "900 °C": {"log10_prefactor_per_s": 12.1, "log10_rate_once_there_per_s": 4.9, "log10_rate_at_1_bar_per_s": 0.3, "its_range_over_the_methods": [-0.7, 0.4], "free_energy_of_reaction_eV": -0.84}}}}], "run_times": ["r²SCAN+rVV10 relaxation of the film alone, in VASP, 3 runs (143 atoms): 249 to 513 s each on 16 vCPUs (Intel Xeon).", "a search for the reaction's paths with the learned potential PET-MAD and D3(BJ), 3 runs (145 atoms): 6,441 to 7,422 s each on 8 vCPUs (AMD EPYC).", "r²SCAN+rVV10 search for the saddle and its two sides, in VASP, with the learned potential PET-MAD choosing the steps, 6 runs (145 atoms): 2,109 to 3,096 s each on 16 vCPUs (AMD EPYC, Intel Xeon).", "r²SCAN+rVV10 relaxation of the products, in VASP, with the learned potential PET-MAD choosing the steps, 12 runs (140 atoms): 113 to 606 s each on 16 vCPUs (AMD EPYC, Intel Xeon).", "single points in r²SCAN+rVV10, then rev-vdW-DF2, then r²SCAN, then PBE0-D3(BJ), in VASP, 23 runs (2 to 145 atoms): 166 to 1,650 s each on 16 vCPUs (AMD EPYC, Intel Xeon).", "r²SCAN+rVV10 vibrations of the reacting atoms, by finite differences, in VASP, 24 runs (140 to 145 atoms): 524 to 2,600 s each on 16 vCPUs (AMD EPYC, Intel Xeon).", "r²SCAN+rVV10 single points with no spin, opposed spins and as a triplet, in VASP, 12 runs (140 to 145 atoms): 486 to 4,329 s each on 16 vCPUs (AMD EPYC, Intel Xeon).", "r²SCAN+rVV10 relaxation of the film once the gas is taken out, in VASP, with the learned potential PET-MAD choosing the steps, 6 runs (143 atoms): 261 to 655 s each on 16 vCPUs (AMD EPYC, Intel Xeon).", "r²SCAN+rVV10 relaxation and vibrations of the free gas, in VASP, 2 runs (2 to 5 atoms): 303 to 632 s each on 16 vCPUs (Intel Xeon)."]}